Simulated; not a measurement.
{"film": "amorphous In–Ga–Zn oxide (In:Ga:Zn = 2:1:3)", "defect": "two H in an oxygen vacancy", "series": "Pairs of H in oxygen vacancies in amorphous In–Ga–Zn oxide (In:Ga:Zn = 2:1:3), from site to site", "method": "Plane-wave PAW DFT in our DFT code, at the one k-point (¼, ¼, ¼) and at the film's own fixed lattice. r²SCAN found the structures, with the middle of a smooth cutoff at 330 eV in the searches and then at 540 eV. HSE06, DD-PBE0 and HISS are single points at those structures, at 510 eV. DD-PBE0 has 1/ε∞ = 0.26 of exact exchange, by the film's calculated ε∞, and HISS is a double range-separated hybrid. An even number of electrons was relaxed without spin, and then tested for a lower magnetic state in r²SCAN, but in the hybrids only at saddles with a narrow gap. \"HSE06, relaxed\" is no single point, but has each structure converged again in HSE06. At each charge DFT relaxed starting structures about the site, and for a full shell that stayed there a learned potential proposed more. The lowest form at the site was taken, which needn't be the lowest in the cell. Where hops were searched, it then settled, step by step, into any lower minimum that it reaches with its electrons kept, either over less than 0.2 eV or, if that minimum is no hop away, by a way no higher than its lowest hop. Values are for the settled form unless they say otherwise. At charge 0 only forms with both H on metals were searched, and others may lie lower. At +2, which was searched less widely, the pair is H₂, or one H on metal with a hydroxyl near it. A formation energy has the Fermi level at the conduction edge, counts O from ½O₂ and H from ½H₂ at rest, and has Kumagai and Oba's correction for a charge's images. A level (q/q′) is the Fermi level at which those charges tie. Levels are counted from the same method's conduction edge in the perfect cell, with its atoms at rest, so a negative one is in the gap and a positive one in the band. That edge is at Γ, from a 2×2×2 mesh. Electrons that spread over more than a quarter of the atoms are the band's, and give no value. Atoms' shares and charges, lengths and harmonic wavenumbers are r²SCAN's. A free energy adds the ideal gas and three modes for each atom that comes or goes, and no other change in the film's vibrations or edges. To see whether the glass itself had relaxed, each full shell's form was undone, with any missing O put back in the best of up to 25 holes. A form one hop away wasn't, and may include such a gain. It's the end of one of the lowest few hops, and others may end lower. In, Ga and Zn count as bonded to O within 2.65, 2.35 and 2.5 Å, and to H within 2.45, 2.2 and 2.25. A bond to O is broken or made if it passes that by 0.15 Å on both sides. Coordinates are in Å from the O, the vacant site, the H or the middle of two H.", "film's_making": "The film is modelled by 7 cubic, periodic and stoichiometric cells of 162 atoms, with no surface and no hydrogen of their own. A learned potential cooled each from a melt, at 10 K/ps from 1,900 to 700 K, at no pressure. 3 more of this film's cells were dropped for beginning to crystallise. r²SCAN relaxed the cells to zero pressure, though a cube keeps a shear stress of about 1 GPa, and aged them: it put a vacancy (neutral, and +2) or a proton at each O, or a hydride beside each metal atom, relaxed, undid that and relaxed again, and kept any form that was over 0.04 eV lower with no O–O or metal–metal bond. A wider search can still find lower ones. A sputtered or ALD film isn't made so, and its structure may differ.", "known_errors": "At 34 sites r²SCAN's search was repeated with twice the effort and another seed. Of their 60 forms, 49 kept their energy within 0.05 eV. Seven came out lower, by up to 0.4 eV (about 30% of r²SCAN's gap), and four higher, by up to 0.75. Forms in five compositions were relaxed again in cells eight times as large, in r²SCAN at the lower cutoff and with no new search. Some bare vacancies then gave their electrons to the band, and fell by 0.4 to 1.5 eV (30% of r²SCAN's gap or more), so the small cell can hold forms that a film wouldn't. They were all three neutral ones whose filled level lay within 0.3 eV of the conduction edge, three of 13 from there to 0.7, and seven of nine at +1 within 0.6, but none of 13 deeper forms. With electrons kept at the defect, 39 levels moved by 0.05 eV (root mean square; 4% of that gap), and 81 formation energies by 0.06, but 20 others, in which more than five atoms move over 0.5 Å, by 0.18 (15%). At the same structures, 16 r²SCAN levels differed in VASP by 0.04 eV, and 40 formation energies by 0.07 (root mean squares; 3 and 5% of the gap). From each method's conduction edge, 29 levels lay on average 0.57 eV higher in r²SCAN than in the RPA with G₀W₀'s edge, and 0.40 higher in HSE06 (19 and 14% of G₀W₀'s gap). DD-PBE0's and HISS's differed from the RPA's by 2 and 5% of it (root mean squares), though their gaps are 17% wider.", "lab_check": "We found no measured thermodynamic level or formation energy of this defect in an amorphous film, so those and their trends with composition are unchecked. HSE06's gap of amorphous InGaZnO₄ is 21% under measured ones, and DD-PBE0's and HISS's are 8 to 9% over.", "cell": {"atoms": "In24 Ga12 Zn36 O90", "side_Å": 12.56, "film's_density_g/cm³": 6.06}, "site": "cell 1, site 143 (InZn2), an O that was chosen at random, apart from its cell's others, but its defect then led to a lower form of the cell, in which it needn't be a typical one", "that_O_in_the_perfect_film": {"its_metals_(and_how_many_O_each_has)": "Zn at 1.87 Å (3 O), Zn at 2.09 Å (5 O), In at 2.11 Å (6 O)", "Bader_charge_e": -1.26, "electron's_potential_energy_over_the_mean_at_O_eV": 0.35, "atoms_within_3.5_Å_xyz": "O 0.00 0.00 0.00; Zn 1.73 -0.39 -0.57; Zn 0.10 -1.97 0.70; In -1.30 0.66 -1.53; O 0.25 -1.29 2.52; In -1.54 2.04 1.45; O -1.45 -1.34 -2.25; O 0.37 1.63 -2.56; O -1.72 2.50 -0.58; O 2.34 -1.99 0.46; Zn 0.91 0.56 2.94; O 0.55 2.34 2.21; O -1.84 -2.52 1.08; O 0.33 -3.20 -0.76; O -1.56 0.70 2.97"}, "cell's_gap_eV": {"r²SCAN": 1.02, "HSE06": 2.15, "DD-PBE0": 2.94, "HISS": 3.06, "HSE06, relaxed": 2.2}, "calculated_static_permittivity_in_the_correction": 14.4, "charges": [{"charge": "+2", "starting_structures": "31", "hydrogen_is": "one H on metal and a hydroxyl", "hydrogen": [{"nearest_O_Å": 2.844, "its_metals": "Zn at 1.59 Å (2 O), In at 2.33 Å (5 O)", "other_H_Å": 2.745, "Bader_charge_e": -0.42}, {"nearest_O_Å": 1.014, "next_O_Å": 1.52, "between_those_O_Å": 2.53, "nearest_O's_metals": "Zn at 1.98 Å (4 O), In at 2.16 Å (5 O), Zn at 2.33 Å (4 O)", "other_H_Å": 2.745, "Bader_charge_e": 0.61}], "from_the_chosen_site_Å": 1.17, "film's_change": {"furthest_move": "Zn by 0.66 Å", "move_over_0.5_Å": "1 Zn", "bonds_broken": "1 In–O"}, "atoms_within_3.5_Å_xyz": "H 0.29 0.22 -1.32; H -0.29 -0.22 1.32; O 0.48 -0.88 1.29; Zn 0.22 -2.06 -0.27; O -1.50 0.66 1.65; Zn 1.71 -0.40 -1.71; Zn 1.37 1.12 2.08; O 0.58 2.56 1.09; In -1.63 2.29 0.43; O -1.77 -2.25 0.00; O 2.32 -1.90 -0.61; In -1.42 0.94 -2.73; In -2.53 -1.19 1.61; O 2.97 0.56 1.26; Ga 3.05 -1.25 0.93", "H's_wavenumbers_cm⁻¹": [2702, 1546, 1264, 1111, 696, 540], "formation_energy_eV": {"r²SCAN": 2.01, "HSE06": 2.18, "DD-PBE0": 2.86, "HISS": 3.08, "HSE06, relaxed": 2.22}, "of_which_the_images'_correction_in_r²SCAN_eV": 0.45, "to_add_for_a_free_energy_eV": {"for its O, against 0.2 bar of O₂": {"100 °C": -0.38}, "for its H, against 0.05 bar of H₂": {"100 °C": 0.72}, "note": "Those two gases can't be in equilibrium together. In H₂, water sets a far lower potential for O, which wasn't calculated."}}, {"charge": "+1", "starting_structures": "2, of which 1 trapped their charge elsewhere in the film and 1 gave electrons to the conduction band", "no_form": "r²SCAN found none here, and the hybrids weren't tried."}, {"charge": "0", "starting_structures": "38", "hydrogen_is": "two H on metals", "hydrogen": [{"nearest_O_Å": 2.742, "its_metals": "Zn at 1.55 Å (2 O), Zn at 2.04 Å (4 O)", "other_H_Å": 2.502, "Bader_charge_e": -0.37}, {"nearest_O_Å": 2.624, "its_metals": "In at 1.88 Å (5 O), In at 2.07 Å (5 O)", "other_H_Å": 2.502, "Bader_charge_e": -0.47}], "from_the_chosen_site_Å": 0.64, "film's_change": {"furthest_move": "Zn by 0.41 Å"}, "H's_wavenumbers_cm⁻¹": [1790, 1325, 916, 717, 586, 492], "formation_energy_eV": {"r²SCAN": 3.16, "HSE06": 3.03, "DD-PBE0": 3.03, "HISS": 3.18, "HSE06, relaxed": 3.03}, "to_add_for_a_free_energy_eV": {"for its O, against 0.2 bar of O₂": {"100 °C": -0.38}, "for its H, against 0.05 bar of H₂": {"100 °C": 0.59, "250 °C": 0.82}, "note": "Those two gases can't be in equilibrium together. In H₂, water sets a far lower potential for O, which wasn't calculated."}}], "level_(+2/0)_from_the_conduction_edge_eV": {"r²SCAN": 0.57, "HSE06": 0.43, "DD-PBE0": 0.08, "HISS": 0.05, "HSE06, relaxed": 0.41}, "stable_charge_at_the_conduction_edge,_before_any_hop": {"r²SCAN": "+2", "HSE06": "+2", "DD-PBE0": "+2", "HISS": "+2", "HSE06, relaxed": "+2"}, "those_methods_agree_on_it": true, "notes": ["Adding this defect and undoing it lowered the cell by 0.18 eV in r²SCAN, so the search began again from the lower cell, in which the chosen O may have moved, and all values are counted from that."], "note_on_the_runs": "A run of rough relaxations has up to four, with the time of all and the steps of the longest.", "run_times": ["rough r²SCAN relaxations of a search, in our DFT code, 26 runs (162 to 163 atoms): 53 to 513 s each on 8 vCPUs (AMD EPYC).", "relaxations with a learned potential, and not DFT, 4 runs (163 atoms): 5 to 7 s each on one shared H100.", "rough r²SCAN relaxations of a search, in our DFT code, 30 runs (162 to 163 atoms): 59 to 1,782 s each on 4 vCPUs (AMD EPYC, Intel Xeon).", "r²SCAN relaxation and single point, in our DFT code, 4 runs (162 to 163 atoms): 187 to 324 s each on 8 vCPUs (AMD EPYC, Intel Xeon).", "single points in HSE06, DD-PBE0, HISS, with the search for lower states, in our DFT code, 3 runs (162 to 163 atoms): 39 to 79 s each on one H100.", "HSE06 relaxation and single point, in our DFT code, 3 runs (162 to 163 atoms): 21 to 36 s each on one H100.", "r²SCAN force constants by finite differences, in our DFT code, 3 runs (162 to 163 atoms): 195 to 485 s each on 8 vCPUs (AMD EPYC).", "the molecule O₂ in each method, in our DFT code (2 atoms): 46 s on one H200.", "the molecule H₂ in each method, in our DFT code (2 atoms): 46 s on one H200.", "rough r²SCAN relaxations of a search, in our DFT code (162 atoms): 9 s on one H200.", "single points in r²SCAN, HSE06, DD-PBE0, HISS, with the search for lower states, in our DFT code (162 atoms): 123 s on one H100.", "single points in HSE06, with the search for lower states, in our DFT code (162 atoms): 38 s on one H100.", "r²SCAN relaxation and single point, in our DFT code (162 atoms): 15 s on one H200."]}